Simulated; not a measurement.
{"formula": "Sr2Si5N8", "space_group": "Pmn2_1", "property": "the band gap in LAK, TASK, mTASK or HLE17, semilocal stand-ins for a hybrid", "method": {"name": "a meta-GGA made for gaps, starting from the crystal as relaxed in r²SCAN", "program": "VASP 6.6.1", "settings": {"functional": "LAK"}, "run_in": "LAK", "in_general": "Each meta-GGA is self-consistent on the ground state's structure and magnetic order, without spin–orbit coupling. Against measured gaps, our mean signed errors for s–p semiconductors and for insulators over 4.5 eV were: TASK +0.1 and −0.5 eV, mTASK +0.4 and +0.5, LAK −0.2 and −2.4, HLE17 −0.3 and −1.7, and r²SCAN −0.6 and −2.5. All were low for oxides with empty d shells, and TASK averaged −0.7 in oxides and fluorides. VASP gives the levels, and our own scripts find the band edges. Any check in GPAW calls Libxc through a wrapper of our own for LAK and HLE17, and makes some of its PAW files afresh."}, "structure": {"cell": {"a": 5.707, "b": 6.834, "c": 9.331}, "sites": [["Sr", "2a", 0, 0.117, 0], ["Sr", "2a", 0, 0.1285, 0.3682], ["Si", "2a", 0, 0.5801, 0.9071], ["Si", "2a", 0, 0.5982, 0.4663], ["Si", "2a", 0, 0.9453, 0.6907], ["Si", "4b", 0.2482, 0.6672, 0.1854], ["N", "2a", 0, 0.414, 0.5951], ["N", "2a", 0, 0.5746, 0.0965], ["N", "2a", 0, 0.8093, 0.8462], ["N", "2a", 0, 0.8255, 0.5299], ["N", "4b", 0.2473, 0.0872, 0.6964], ["N", "4b", 0.2494, 0.5559, 0.3573]], "relaxed_in": "r²SCAN", "starting_structure": "a calculated one from the Materials Project"}, "values": {"band_gap_in_LAK_in_eV": 3.83, "excess_of_the_least_direct_gap_over_the_band_gap_in_LAK_in_eV": 0.04}, "notes_on_the_results": {"notes": ["Band gap in LAK, by VASP, on the structure that r²SCAN gave: 3.83 eV, indirect, from a point near k = (0, 0.2, 0) to the zone-boundary point k = (0, 0.5, 0). At their nearest, the two edges' k-points lie 0.28 Å⁻¹ apart. The least direct gap is 3.87 eV, at a point near k = (0, 0.14, 0). Here k is in the reciprocal axes of the conventional cell.", "Band gap in r²SCAN itself, by our DFT code in the ground state: 3.73 eV, indirect, from a point near k = (0, 0.2, 0) to the zone-boundary point k = (0, 0.5, 0)."]}, "run_times": {"this_calculation": ["VASP, LAK ground state and band-edge search (30 atoms, 36 k-points): 12 min on 16 vCPUs (AMD EPYC)."]}}